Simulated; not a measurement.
{"formula": "CaScPd", "space_group": "P4/nmm", "property": "electric field gradients and quadrupole couplings", "method": {"name": "r²SCAN", "program": "our DFT code", "known_error": "In our tests on 74 crystals, 83 quadrupole couplings of various elements lay typically 10% from the measured ones, and within 25% four times in five, though small ones can be far off."}, "notes": ["The gradients are for atoms at rest. Vzz is the tensor's principal value of largest size. A coupling is the size of eQVzz/h, for the isotope's tabulated quadrupole moment Q (Stone, IAEA, INDC(NDS)-0833, 2021).", "The gradient at Pd is what is left of large parts that cancel. In our repeats of gradients over 0.3 × 10²¹ V/m² that passed our other checks, our DFT code's and VASP's sizes differed by over a quarter at 3 of 36 sites of Pd and 12 of 55 of Pt."], "caution": "Some of these results are doubtful; see the notes after them.", "values": {"sites": {"Ca": {"Vzz_1e21_V_per_m2": -1.02, "asymmetry": 0.0, "isotope": "43Ca", "quadrupole_coupling_size_MHz": 1.01, "highest_NQR_line_MHz": 0.216}, "Sc": {"Vzz_1e21_V_per_m2": 1.02, "asymmetry": 0.0, "Vzz_axis": "along c", "isotope": "45Sc", "quadrupole_coupling_size_MHz": 5.41, "highest_NQR_line_MHz": 1.16}, "Pd": {"Vzz_1e21_V_per_m2": -7.2, "asymmetry": 0.0, "isotope": "105Pd", "quadrupole_coupling_size_MHz": 115, "highest_NQR_line_MHz": 34.5}}}, "structure": {"origin_choice": 2, "cell": {"a": 4.479, "c": 7.505}, "sites": [["Ca", "2c", 0.25, 0.25, 0.3655], ["Sc", "2a", 0.75, 0.25, 0], ["Pd", "2c", 0.25, 0.25, 0.7924]], "relaxed_in": "r²SCAN", "starting_structure": "a calculated one from the Alexandria database"}, "ground_state": {"method": "r²SCAN", "program": "our DFT code", "energy_above_hull_meV_per_atom": 40, "magnetic_order": "none"}, "notes_on_the_results": {"notes": ["At Ca and Pd, a coarser mesh of k-points may change the gradient by up to a quarter, or by 0.04 × 10²¹ V/m² where it is small."]}, "run_times": {"this_property": ["Our DFT code, r²SCAN single point with electric field gradients (6 atoms, 2,592 k-points): 11 s on 16 vCPUs (AMD EPYC).", "Our DFT code, r²SCAN single point with electric field gradients (6 atoms, 1,176 k-points): 17 s on 4 vCPUs (AMD EPYC).", "Together these used 4.1 vCPU-minutes."]}}